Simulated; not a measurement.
{"formula": "HgIn2IBr", "space_group": "C2/m", "property": "Bader charges", "method": {"name": "r²SCAN+rVV10, with Bader's analysis of the density", "program": "our DFT code", "known_error": "In our tests on over 100 crystals, our DFT code's and VASP's mean charges of an element differed by 0.01 e in the median, and by about 0.3 e at most, in perchlorates, where our DFT code's match a calculation with all the electrons."}, "notes": ["Sites are numbered by element in the order of the structure's list, and are given only where an element's atoms differ by 0.05 e or more.", "A Bader charge is not an oxidation state: in a salt it's usually smaller, and in an alloy it also counts how the atoms share the space.", "Our own script averages the atoms' charges, and gives any maximum of the density on a bond between two like atoms of a non-metal or metalloid to those atoms.", "The values leave out spin–orbit coupling."], "caution": "The crystal's structure or ground state is in some doubt; see the notes after the results.", "values": {"mean_charges_e": {"Hg": -0.1, "In": 0.64, "I": -0.52, "Br": -0.66}, "charges_of_unlike_sites_e": {"In1": 0.67, "In2": 0.61}, "mean_basin_volumes_Å3": {"Hg": 32.4, "In": 27.9, "I": 47.1, "Br": 37.9}}, "structure": {"cell": {"a": 15.474, "b": 4.863, "c": 9.36, "beta": 99.62}, "sites": [["Hg", "4i", 0.0956, 0, 0.4849], ["In", "4i", 0.163, 0, 0.8251], ["In", "4i", 0.3239, 0, 0.653], ["I", "4i", 0.4691, 0, 0.2182], ["Br", "4i", 0.1685, 0, 0.134]], "relaxed_in": "r²SCAN+rVV10", "starting_structure": "a calculated one from the Alexandria database"}, "ground_state": {"method": "r²SCAN+rVV10", "program": "our DFT code", "energy_above_hull_meV_per_atom": 94, "magnetic_order": "none"}, "notes_on_the_results": {"notes": ["The remaining notes are on the crystal's structure and ground state.", "At its size, the gap in r²SCAN+rVV10 is typically 20 to 40% too narrow, by our tests, and can be under half the real one."]}, "run_times": {"this_property": ["Our DFT code, r²SCAN+rVV10 single point with Bader charges (10 atoms, 120 k-points): 8 s on 16 vCPUs (AMD EPYC)."]}}